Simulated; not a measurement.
{"formula": "RbC8", "space_group": "Fddd", "property": "sound speeds, the Debye temperature, and rough estimates of the thermal conductivity", "method": {"name": "Christoffel's equation for sound, starting from the crystal as relaxed in revPBE", "program": "dft", "run_in": "revPBE", "by_quantity": ["Debye temperature, longitudinal speed of sound, transverse speed of sound: revPBE, from the elastic constants"], "in_general": "The elastic constants, from strained cells in the ground state's own method, give the speeds and the Debye temperature. Cahill's model gives the conductivity of a glass, and Slack's formula a rough one for the crystal, with no scattering calculated and the anharmonicity guessed from Poisson's ratio. In our test on 51 measured crystals, with r²SCAN's elastic constants, Slack's was typically off by a factor of 2.6, either way. The ground state's own program gives the stresses. Our own scripts fit the elastic constants to them, and apply the published formulas."}, "values": {"longitudinal_sound_speed_of_a_polycrystal_in_km/s": 8.46, "shear_sound_speed_of_a_polycrystal_in_km/s": 5.16, "Debye_mean_of_the_sound_speeds_in_km/s": 2.28, "highest_sound_speed_in_any_direction_in_km/s": 15.35, "lowest_sound_speed_in_any_direction_in_km/s": 1.11, "acoustic_impedance_of_a_polycrystal_in_MRayl": 20.1, "Debye_temperature_from_the_elastic_constants_in_K": 281, "least_lattice_thermal_conductivity_at_300_K_by_Cahill's_model_in_W/(m_K)": 1.35, "lattice_thermal_conductivity_at_300_K_by_Slack's_formula_in_W/(m_K)": null}, "structure": {"origin_choice": 2, "cell": {"a": 4.991, "b": 8.649, "c": 23.482}, "sites": [["Rb", "8a", 0.125, 0.125, 0.125], ["C", "32h", 0.125, 0.2916, 0], ["C", "32h", 0.125, 0.2916, 0.5008]], "relaxed_in": "revPBE", "starting_structure": "a calculated one from the Alexandria database"}, "notes_on_the_results": {"notes": ["Sound, from the elastic constants by the DFT code's revPBE: in a polycrystal 8.46 km/s lengthwise and 5.16 in shear, from a bulk modulus of 86.0 GPa, a shear modulus of 63.4 GPa and a density of 2.38 g/cm³. Its acoustic impedance is 20.1 MRayl.", "The three waves' speeds in km/s are 15.35, 10.12 and 1.11 along a; 15.34, 10.12 and 1.21 along b; 3.11, 1.21 and 1.11 along c. Over all directions they range from 1.11 to 15.35.", "Debye temperature: 281 K, from a mean speed of 2.28 km/s, which is over the single crystal's directions and weights the slowest waves most.", "Cahill's model gives 1.35 W/(m K) at 300 K for the conductivity that its lattice would have as a glass, which is roughly the least that it could have.", "In revPBE it is a metal, whose electrons carry and scatter heat, so Slack's estimate is left out."]}, "run_times": {"this_calculation": ["revPBE relaxation in a fixed cell for the elastic constants, 6 runs (18 atoms, 14×14×14 k-mesh): from 90 s to 4.3 min (both of those: 5 steps) on 16 vCPUs, summing to 13 min."]}}